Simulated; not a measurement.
{"formula": "Rh4IrIn5", "space_group": "P4/mmm", "property": "Mössbauer parameters", "of": {"nucleus": "193Ir"}, "method": {"name": "r²SCAN", "program": "dft", "known_error": "These runs use's own PAW data, which differ from the ground state's."}, "notes": ["Spin–orbit coupling is left out, which can move the gradients at and beside Ir and In. In our tests it moved some heavy elements' by next to nothing, and Bi's in Bi₂Se₃ by over half."], "values": {"sites": {"Ir": {"isomer_shift_mm_per_s": -1.52, "quadrupole_splitting_mm_per_s": 0.6, "Vzz_1e21_V_per_m2": 3.92, "asymmetry": 0, "Vzz_axis": "along c"}}}, "structure": {"cell": {"a": 3.134, "c": 16.8}, "sites": [["Rh", "2g", 0, 0, 0.2023], ["Rh", "2g", 0, 0, 0.4009], ["Ir", "1a", 0, 0, 0], ["In", "1d", 0.5, 0.5, 0.5], ["In", "2h", 0.5, 0.5, 0.1021], ["In", "2h", 0.5, 0.5, 0.3012]], "relaxed_in": "r²SCAN", "starting_structure": "a calculated one from the Alexandria database"}, "ground_state": {"method": "r²SCAN", "program": "dft", "energy_above_hull_meV_per_atom": 16, "magnetic_order": "none"}, "notes_on_the_results": {"notes": ["The parameters are for atoms at rest. Velocities are for the γ ray of 73 keV. The splitting has the sign of eQVzz, for the ground level's tabulated quadrupole moment Q of +751 mb (Stone, IAEA, INDC(NDS)-0833, 2021).", "At Ir, a coarser mesh of k-points changes the quadrupole splitting by 0.04 mm/s.", "By Löwdin's projections in the DFT code, Ir's d orbitals hold 8.25 electrons, and dxy + dx²−y² − (dxz + dyz)/2 − dz² is −0.11, with z along the axis of Vzz. These counts move charge from anions to cations, so they compare only between sites with like neighbours, and to about 0.03 electron. A positive imbalance makes Vzz more positive, but uneven p orbitals, which aren't counted, often outweigh it.", "The isomer shift is against Ir metal, from the density at the nucleus by a straight line that is fitted to the measured shifts of 7 sites. So few sites make the known error itself unsure, and five of them are complex ions, which we calculated in salts of our own choice."]}, "run_times": {"this_property": ["r²SCAN single point with electric field gradients (10 atoms, 2,400 k-points): 1.8 min on 4 vCPUs (Intel Xeon).", "r²SCAN single point with electric field gradients on a coarser k-mesh as a check (10 atoms, 1,176 k-points): 28 s on 4 vCPUs (Intel Xeon).", "r²SCAN single point (10 atoms, 484 k-points): 26 s on 4 vCPUs (AMD EPYC).", "Together these used 11 vCPU-minutes."]}}